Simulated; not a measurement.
{"formula": "Li2MgHfS4", "space_group": "I-4m2", "property": "relaxed structure and formation energy", "method": {"name": "r²SCAN", "program": "dft", "known_error": "On compounds other than oxides and halides in our tests, it missed measured formation enthalpies by 0.06 eV per atom and volumes by 1.6% on average. Its competing phases and elements may have used any of our builds. Put on one zero, their energies agreed within 0.13 meV per atom in nine of ten, but about one magnetic run in fifty ended in another state."}, "notes": ["A learned potential took the relaxation's first steps, and DFT finished it. No distortion of lower symmetry was looked for, except any that an order of spins or orbitals brings, so the crystal may be unstable against one.", "The values with spin–orbit coupling rest on a further run, with no atom moved. All the others leave it out.", "The hull is built from a list of measured and predicted phases of these elements, in the same method. Most of those were relaxed by a learned potential and then loosely by DFT, which in a few left the potential's cell as it was.", "In our tests the cohesive energies of 22 transition metals missed by 0.4 eV per atom on average, and a compound carries its elements' errors in proportion.", "A label such as Li1 counts that element's sites, in the structure's order.", "The formation energy is relative to bcc Li, hcp Mg, hcp Hf and orthorhombic S₈.", "Our list of phases has no other structure of this formula, so none was compared.", "The gap in r²SCAN is typically 20 to 30% too narrow, by our tests."], "structure": {"cell": {"a": 5.141, "c": 10.625}, "sites": [["Li", "2a", 0, 0, 0], ["Li", "2c", 0, 0.5, 0.25], ["Mg", "2b", 0, 0, 0.5], ["Hf", "2d", 0, 0.5, 0.75], ["S", "4e", 0, 0, 0.2557], ["S", "4f", 0, 0.5, 0.5145]], "relaxed_in": "r²SCAN", "before_relaxation": {"source": "a calculated one, made by putting other elements into a structure from the Materials Project or the Crystallography Open Database and relaxing it with the learned potential PET-OMat", "space_group": "I-4m2", "cell": {"a": 5.146, "c": 10.686}, "sites": [["Li", "2a", 0, 0, 0], ["Li", "2c", 0, 0.5, 0.25], ["Mg", "2b", 0, 0, 0.5], ["Hf", "2d", 0, 0.5, 0.75], ["S", "4e", 0, 0, 0.2553], ["S", "4f", 0, 0.5, 0.5149]]}}, "values": {"formation_energy_eV_per_atom": -1.673, "energy_above_hull_meV_per_atom": 51, "cohesive_energy_eV_per_atom": 4.55, "band_gap_eV": 1.23, "gap_is_direct": false, "least_direct_gap_eV": 1.25, "density_g_per_cm3": 4.08, "volume_Å3_per_atom": 17.55, "magnetic_order": "none", "formation_energy_with_spin_orbit_eV_per_atom": -1.671, "band_gap_with_spin_orbit_eV": 1.21, "least_direct_gap_with_spin_orbit_eV": 1.21, "dimensions_of_bonding": 3, "is_polar": false, "nearest_neighbours_Å": {"Hf–S": 2.5, "Li–S": 2.57, "Mg–S": 2.58}, "neighbours": {"Li1": "6 S (4 at 2.58 and 2 at 2.72 Å) [LiS₆ octahedron, angles 87 to 93°]", "Li2": "6 S (4 at 2.57 and 2 at 2.81 Å) [LiS₆ octahedron]", "Mg": "6 S (4 at 2.58 and 2 at 2.60 Å) [MgS₆ octahedron, angles 87 to 93°]", "Hf": "6 S (2 at 2.50 and 4 at 2.57 Å) [HfS₆ octahedron]", "S1": "3 Li (2 at 2.57 and 1 at 2.72 Å), 2 Hf at 2.57 Å and 1 Mg at 2.60 Å", "S2": "1 Hf at 2.50 Å, 3 Li (2 at 2.58 and 1 at 2.81 Å) and 2 Mg at 2.58 Å"}, "shortest_distances_of_other_pairs_Å": {"Li–Mg": 3.64, "Li–Hf": 3.64, "Li–Li": 3.7, "Mg–Hf": 3.7}, "lowest_mixture_of_other_formulas": [{"formula": "Li2HfS3", "space_group": "C2/m", "share_of_atoms": 0.75, "formation_energy_eV_per_atom": -1.739, "structure_is_from": "Alexandria"}, {"formula": "MgS", "space_group": "Fm-3m", "share_of_atoms": 0.25, "formation_energy_eV_per_atom": -1.677, "structure_is_from": "the Materials Project"}], "energy_above_that_mixture_meV_per_atom": 51}, "notes_on_the_results": {"notes": ["Through its 6 S, Li1 shares edges with 4 Li, 4 Mg and 4 Hf, and corners with 4 Li (Li–S–Li 173°) and 2 Mg. Through its 6 S, Li2 shares edges with 4 Li, 4 Mg and 4 Hf, and corners with 4 Li (Li–S–Li 177°) and 2 Hf. Through its 6 S, Mg shares edges with 8 Li and 4 Hf, and corners with 2 Li and 4 Mg (Mg–S–Mg 173°). Through its 6 S, Hf shares edges with 8 Li and 4 Mg, and corners with 2 Li and 4 Hf (Hf–S–Hf 177°).", "No moments survive from a start with parallel spins.", "The band gap is indirect, from the zone-boundary point k = (0.5, 0.5, 0.5) to Γ. The least direct gap lies at Γ. Here k is in the reciprocal axes of the conventional cell."]}, "run_times": {"relaxation_and_ground_state": ["r²SCAN single point, 3 runs (8 atoms): from 8 s (75 k-points) to 15 s (256 k-points) on 4 vCPUs (Intel Xeon), summing to 34 s.", "r²SCAN relaxation (8 atoms, 75 k-points, 5 steps): 16 s on 4 vCPUs (Intel Xeon).", "r²SCAN single point with band energies, 2 runs (8 atoms, 75 k-points): 9 s (bands at 6 k-points) and 17 s (bands at 55 k-points) on 4 vCPUs (Intel Xeon).", "r²SCAN+SOC single point with band energies (8 atoms, 75 k-points, bands at 7 k-points): 20 s on 4 vCPUs (Intel Xeon).", "Together these used 6.4 vCPU-minutes."]}}